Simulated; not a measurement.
{"material": "amorphous Si₀.₇Nb₀.₃O₂.₁₅ on 4H-SiC", "family": "amorphous insulators on GaN and silicon carbide", "design": {"channel": "4H-SiC", "host": "Si", "guest": "Nb", "share": 0.3, "nitrogen": 0}, "what": "one periodic stack of amorphous Si₀.₇Nb₀.₃O₂.₁₅ and 4H-SiC(0001), with two interfaces", "formula": "Nb10C120H24O83Si143", "method": "Quenched from the melt with the learned potential PET-MAD, and partly relaxed in r²SCAN with the channel's inner planes held. The barriers use this stack's line-up, HSE06 edges for the channel, and dielectric-dependent PBE0 edges for the vibrating glass. The channel is two mirrored halves, whose backs are capped with hydrogen and face each other across a gap.", "check_against_measurements": {"summary": "Barriers for holes were compared with 18 photoemission values from three groups, mostly of simple oxides on GaN. A change of insulator within one group's values was 0.63 eV off, against 1.03 eV for predicting no change, but among the metal oxides alone it was hardly better than predicting no change. Barriers for electrons failed the same check (1.6 eV off, no better than no change), and oxynitrides, the interface's own dipole and the other properties are unchecked.", "properties": {"barrier for holes": {"bar": "missed, with an error in a change of 0.63 eV, where 0.5 was allowed and predicting no change gives 1.03", "least_change_taken_as_resolved": "0.65 eV"}}, "failed": {"barrier for electrons": "an error in a change of 1.63 eV, against a bar of 0.50 and 1.60 for predicting no change"}}, "known_limit": "Against 12 measured cases on GaN and SiC, ten of this method's conduction edges were within about 0.8 eV, as often high as low. MgO's was about 3 eV too low, and that of an oxide of Al and Ti 1.5 eV too high. So a change in the barrier for electrons between insulators was no better than predicting none.", "caveats": ["By our own rule, a cell is partly crystallised if its cations' strongest Bragg peak is over half a perfect crystal's. Glassy ones have 0.15 to 0.4 of it, and some lie between.", "The hybrid's gaps of these glasses can miss those of real films by about 2 eV either way. Silica's is 9.9 eV against a measured 8.9 (Afanas'ev and Stesmans, 2000), and MgO's barriers on GaN are 2.3 eV for holes and 0.1 for electrons, against a measured 1.2 and 2.8 (Supardan and colleagues, 2019)."], "against_photoemission": "This very pair wasn't compared. In the check's SiO₂ on 4H-SiC, the insulator's conduction edge over the channel's valence edge is 0.13 eV above one group's measured value, and the barrier for holes is 0.88 eV above one group's measured value. This design may miss by another amount.", "quench_ps": 13.8, "partly_crystallised": false, "strongest_bragg_peak_of_the_cations": 0.272, "barriers_ev": {"electrons": 1.553, "holes": 2.867}, "r2scan_gap_at_one_k_point_ev": 2.783, "largest_force_left_ev_angstrom": 0.067, "structure_from_learned_potential": {"lattice_angstrom": [[9.228, 5.328, 0.0], [-9.228, 5.328, 0.0], [0.0, 0.0, 46.872]], "sites_fractional": [["Si", 0.0006, 0.5093, 0.584], ["Si", 0.1677, 0.8404, 0.5839], ["Si", 0.9963, 0.0054, 0.5851], ["Si", 0.1636, 0.3384, 0.5826], ["Si", 0.3363, 0.6742, 0.5843], ["Si", 0.3305, 0.1761, 0.5865], ["Si", 0.4949, 0.5029, 0.5845], ["Si", 0.6651, 0.8375, 0.5832], ["Si", 0.5032, 0.002, 0.5861], ["Si", 0.665, 0.3416, 0.5872], ["Si", 0.8349, 0.6722, 0.5844], ["Si", 0.8318, 0.173, 0.5838], ["C", 0.1691, 0.6733, 0.5709], ["C", 0.336, 0.0087, 0.5737], ["C", 0.1637, 0.1694, 0.5712], ["C", 0.3315, 0.5052, 0.5705], ["C", 0.5001, 0.8377, 0.57], ["C", 0.4985, 0.3374, 0.5721], ["C", 0.6656, 0.6685, 0.5722], ["C", 0.8321, 0.0055, 0.5709], ["C", 0.6653, 0.1736, 0.5727], ["C", 0.8312, 0.5035, 0.5713], ["C", 0.9997, 0.8403, 0.5711], ["C", 0.998, 0.34, 0.5713], ["Si", 0.1673, 0.6678, 0.5308], ["Si", 0.3341, 0.002, 0.5319], ["Si", 0.1663, 0.1665, 0.531], ["Si", 0.3333, 0.5011, 0.5306], ["Si", 0.4998, 0.8341, 0.5305], ["Si", 0.4999, 0.3337, 0.5315], ["Si", 0.6663, 0.6664, 0.5312], ["Si", 0.8332, 0.001, 0.5308], ["Si", 0.666, 0.168, 0.5316], ["Si", 0.8323, 0.5, 0.5311], ["Si", 0.9999, 0.8347, 0.5309], ["Si", 0.9995, 0.3346, 0.5307], ["C", 0.1667, 0.5, 0.5176], ["C", 0.3333, 0.8333, 0.5176], ["C", 0.1667, 1.0, 0.5176], ["C", 0.3333, 0.3333, 0.5176], ["C", 0.5, 0.6667, 0.5176], ["C", 0.5, 0.1667, 0.5176], ["C", 0.6667, 0.5, 0.5176], ["C", 0.8333, 0.8333, 0.5176], ["C", 0.6667, 1.0, 0.5176], ["C", 0.8333, 0.3333, 0.5176], ["C", 0.0, 0.6667, 0.5176], ["C", 0.0, 0.1667, 0.5176], ["Si", 0.1667, 0.5, 0.4772], ["Si", 0.3333, 0.8333, 0.4772], ["Si", 0.1667, 1.0, 0.4772], ["Si", 0.3333, 0.3333, 0.4772], ["Si", 0.5, 0.6667, 0.4772], ["Si", 0.5, 0.1667, 0.4772], ["Si", 0.6667, 0.5, 0.4772], ["Si", 0.8333, 0.8333, 0.4772], ["Si", 0.6667, 1.0, 0.4772], ["Si", 0.8333, 0.3333, 0.4772], ["Si", 0.0, 0.6667, 0.4772], ["Si", 0.0, 0.1667, 0.4772], ["C", 0.1667, 0.6667, 0.4638], ["C", 0.3333, 0.0, 0.4638], ["C", 0.1667, 0.1667, 0.4638], ["C", 0.3333, 0.5, 0.4638], ["C", 0.5, 0.8333, 0.4638], ["C", 0.5, 0.3333, 0.4638], ["C", 0.6667, 0.6667, 0.4638], ["C", 0.8333, 0.0, 0.4638], ["C", 0.6667, 0.1667, 0.4638], ["C", 0.8333, 0.5, 0.4638], ["C", 0.0, 0.8333, 0.4638], ["C", 0.0, 0.3333, 0.4638], ["Si", 0.1667, 0.6667, 0.4235], ["Si", 0.3333, 0.0, 0.4235], ["Si", 0.1667, 0.1667, 0.4235], ["Si", 0.3333, 0.5, 0.4235], ["Si", 0.5, 0.8333, 0.4235], ["Si", 0.5, 0.3333, 0.4235], ["Si", 0.6667, 0.6667, 0.4235], ["Si", 0.8333, 0.0, 0.4235], ["Si", 0.6667, 0.1667, 0.4235], ["Si", 0.8333, 0.5, 0.4235], ["Si", 0.0, 0.8333, 0.4235], ["Si", 0.0, 0.3333, 0.4235], ["C", 1.0, 0.5, 0.4102], ["C", 0.1667, 0.8333, 0.4102], ["C", 0.0, 0.0, 0.4102], ["C", 0.1667, 0.3333, 0.4102], ["C", 0.3333, 0.6667, 0.4102], ["C", 0.3333, 0.1667, 0.4102], ["C", 0.5, 0.5, 0.4102], ["C", 0.6667, 0.8333, 0.4102], ["C", 0.5, 1.0, 0.4102], ["C", 0.6667, 0.3333, 0.4102], ["C", 0.8333, 0.6667, 0.4102], ["C", 0.8333, 0.1667, 0.4102], ["Si", 1.0, 0.5, 0.3698], ["Si", 0.1667, 0.8333, 0.3698], ["Si", 0.0, 0.0, 0.3698], ["Si", 0.1667, 0.3333, 0.3698], ["Si", 0.3333, 0.6667, 0.3698], ["Si", 0.3333, 0.1667, 0.3698], ["Si", 0.5, 0.5, 0.3698], ["Si", 0.6667, 0.8333, 0.3698], ["Si", 0.5, 1.0, 0.3698], ["Si", 0.6667, 0.3333, 0.3698], ["Si", 0.8333, 0.6667, 0.3698], ["Si", 0.8333, 0.1667, 0.3698], ["C", 0.1667, 0.6667, 0.3563], ["C", 0.3333, 0.0, 0.3563], ["C", 0.1667, 0.1667, 0.3563], ["C", 0.3333, 0.5, 0.3563], ["C", 0.5, 0.8333, 0.3563], ["C", 0.5, 0.3333, 0.3563], ["C", 0.6667, 0.6667, 0.3563], ["C", 0.8333, 0.0, 0.3563], ["C", 0.6667, 0.1667, 0.3563], ["C", 0.8333, 0.5, 0.3563], ["C", 0.0, 0.8333, 0.3563], ["C", 0.0, 0.3333, 0.3563], ["H", 0.1667, 0.6667, 0.3335], ["H", 0.3333, 0.0, 0.3335], ["H", 0.1667, 0.1667, 0.3335], ["H", 0.3333, 0.5, 0.3335], ["H", 0.5, 0.8333, 0.3335], ["H", 0.5, 0.3333, 0.3335], ["H", 0.6667, 0.6667, 0.3335], ["H", 0.8333, 0.0, 0.3335], ["H", 0.6667, 0.1667, 0.3335], ["H", 0.8333, 0.5, 0.3335], ["H", 0.0, 0.8333, 0.3335], ["H", 0.0, 0.3333, 0.3335], ["Si", 0.0022, 0.5, 0.9996], ["Si", 0.1646, 0.8325, 0.0008], ["Si", 0.999, 0.9986, 0.0032], ["Si", 0.1593, 0.3281, 0.001], ["Si", 0.3317, 0.6697, 0.9995], ["Si", 0.3254, 0.1661, 0.9991], ["Si", 0.4996, 0.5016, 0.9991], ["Si", 0.6699, 0.8386, 0.9997], ["Si", 0.4933, 0.9983, 0.9994], ["Si", 0.6644, 0.3382, 0.9979], ["Si", 0.8306, 0.6657, 0.9994], ["Si", 0.8295, 0.1643, 0.0008], ["C", 0.1659, 0.6666, 0.014], ["C", 0.3301, 0.0017, 0.0134], ["C", 0.1646, 0.1669, 0.015], ["C", 0.3306, 0.5002, 0.0115], ["C", 0.5001, 0.8346, 0.013], ["C", 0.4965, 0.3331, 0.0124], ["C", 0.6654, 0.6688, 0.013], ["C", 0.8325, 0.0009, 0.0148], ["C", 0.6617, 0.168, 0.0115], ["C", 0.8334, 0.4999, 0.0124], ["C", 0.9971, 0.8292, 0.0137], ["C", 0.9956, 0.332, 0.0139], ["Si", 0.1665, 0.6666, 0.0539], ["Si", 0.333, 0.0007, 0.0536], ["Si", 0.1668, 0.1671, 0.0545], ["Si", 0.3332, 0.5004, 0.0531], ["Si", 0.5, 0.8335, 0.0535], ["Si", 0.4994, 0.3331, 0.0531], ["Si", 0.6665, 0.6672, 0.0534], ["Si", 0.8329, 0.0001, 0.0544], ["Si", 0.6654, 0.1673, 0.053], ["Si", 0.8334, 0.4998, 0.0532], ["Si", 0.9993, 0.8317, 0.054], ["Si", 0.999, 0.333, 0.0539], ["C", 0.1667, 0.5, 0.067], ["C", 0.3333, 0.8333, 0.067], ["C", 0.1667, 1.0, 0.067], ["C", 0.3333, 0.3333, 0.067], ["C", 0.5, 0.6667, 0.067], ["C", 0.5, 0.1667, 0.067], ["C", 0.6667, 0.5, 0.067], ["C", 0.8333, 0.8333, 0.067], ["C", 0.6667, 1.0, 0.067], ["C", 0.8333, 0.3333, 0.067], ["C", 0.0, 0.6667, 0.067], ["C", 0.0, 0.1667, 0.067], ["Si", 0.1667, 0.5, 0.1074], ["Si", 0.3333, 0.8333, 0.1074], ["Si", 0.1667, 1.0, 0.1074], ["Si", 0.3333, 0.3333, 0.1074], ["Si", 0.5, 0.6667, 0.1074], ["Si", 0.5, 0.1667, 0.1074], ["Si", 0.6667, 0.5, 0.1074], ["Si", 0.8333, 0.8333, 0.1074], ["Si", 0.6667, 1.0, 0.1074], ["Si", 0.8333, 0.3333, 0.1074], ["Si", 0.0, 0.6667, 0.1074], ["Si", 0.0, 0.1667, 0.1074], ["C", 0.1667, 0.6667, 0.1209], ["C", 0.3333, 0.0, 0.1209], ["C", 0.1667, 0.1667, 0.1209], ["C", 0.3333, 0.5, 0.1209], ["C", 0.5, 0.8333, 0.1209], ["C", 0.5, 0.3333, 0.1209], ["C", 0.6667, 0.6667, 0.1209], ["C", 0.8333, 0.0, 0.1209], ["C", 0.6667, 0.1667, 0.1209], ["C", 0.8333, 0.5, 0.1209], ["C", 0.0, 0.8333, 0.1209], ["C", 0.0, 0.3333, 0.1209], ["Si", 0.1667, 0.6667, 0.1612], ["Si", 0.3333, 0.0, 0.1612], ["Si", 0.1667, 0.1667, 0.1612], ["Si", 0.3333, 0.5, 0.1612], ["Si", 0.5, 0.8333, 0.1612], ["Si", 0.5, 0.3333, 0.1612], ["Si", 0.6667, 0.6667, 0.1612], ["Si", 0.8333, 0.0, 0.1612], ["Si", 0.6667, 0.1667, 0.1612], ["Si", 0.8333, 0.5, 0.1612], ["Si", 0.0, 0.8333, 0.1612], ["Si", 0.0, 0.3333, 0.1612], ["C", 1.0, 0.5, 0.1745], ["C", 0.1667, 0.8333, 0.1745], ["C", 0.0, 0.0, 0.1745], ["C", 0.1667, 0.3333, 0.1745], ["C", 0.3333, 0.6667, 0.1745], ["C", 0.3333, 0.1667, 0.1745], ["C", 0.5, 0.5, 0.1745], ["C", 0.6667, 0.8333, 0.1745], ["C", 0.5, 1.0, 0.1745], ["C", 0.6667, 0.3333, 0.1745], ["C", 0.8333, 0.6667, 0.1745], ["C", 0.8333, 0.1667, 0.1745], ["Si", 1.0, 0.5, 0.2149], ["Si", 0.1667, 0.8333, 0.2149], ["Si", 0.0, 0.0, 0.2149], ["Si", 0.1667, 0.3333, 0.2149], ["Si", 0.3333, 0.6667, 0.2149], ["Si", 0.3333, 0.1667, 0.2149], ["Si", 0.5, 0.5, 0.2149], ["Si", 0.6667, 0.8333, 0.2149], ["Si", 0.5, 1.0, 0.2149], ["Si", 0.6667, 0.3333, 0.2149], ["Si", 0.8333, 0.6667, 0.2149], ["Si", 0.8333, 0.1667, 0.2149], ["C", 0.1667, 0.6667, 0.2283], ["C", 0.3333, 0.0, 0.2283], ["C", 0.1667, 0.1667, 0.2283], ["C", 0.3333, 0.5, 0.2283], ["C", 0.5, 0.8333, 0.2283], ["C", 0.5, 0.3333, 0.2283], ["C", 0.6667, 0.6667, 0.2283], ["C", 0.8333, 0.0, 0.2283], ["C", 0.6667, 0.1667, 0.2283], ["C", 0.8333, 0.5, 0.2283], ["C", 0.0, 0.8333, 0.2283], ["C", 0.0, 0.3333, 0.2283], ["H", 0.1667, 0.6667, 0.2512], ["H", 0.3333, 0.0, 0.2512], ["H", 0.1667, 0.1667, 0.2512], ["H", 0.3333, 0.5, 0.2512], ["H", 0.5, 0.8333, 0.2512], ["H", 0.5, 0.3333, 0.2512], ["H", 0.6667, 0.6667, 0.2512], ["H", 0.8333, 0.0, 0.2512], ["H", 0.6667, 0.1667, 0.2512], ["H", 0.8333, 0.5, 0.2512], ["H", 0.0, 0.8333, 0.2512], ["H", 0.0, 0.3333, 0.2512], ["Si", 0.3198, 0.8314, 0.9515], ["Si", 0.2033, 0.0874, 0.7242], ["O", 0.6904, 0.8644, 0.9649], ["Si", 0.5926, 0.6064, 0.6875], ["O", 0.1851, 0.001, 0.753], ["O", 0.73, 0.5127, 0.8243], ["O", 0.0963, 0.4913, 0.6745], ["O", 0.0045, 0.9908, 0.9691], ["O", 0.0155, 0.6847, 0.6649], ["O", 0.6662, 0.22, 0.7538], ["O", 0.1504, 0.8268, 0.6187], ["O", 0.2489, 0.1997, 0.8662], ["O", 0.9185, 0.2972, 0.7353], ["O", 0.7311, 0.9704, 0.6645], ["O", 0.9097, 0.3058, 0.9179], ["O", 0.6623, 0.8362, 0.6178], ["Nb", 0.8376, 0.1669, 0.8843], ["O", 0.8423, 0.18, 0.6192], ["O", 0.2144, 0.4288, 0.7152], ["O", 0.204, 0.7087, 0.865], ["Nb", 0.8961, 0.0904, 0.6469], ["O", 0.3696, 0.4805, 0.7662], ["O", 0.7528, 0.966, 0.8712], ["O", 0.1685, 0.2805, 0.9174], ["Si", 0.7041, 0.65, 0.8269], ["O", 0.6902, 0.2641, 0.8091], ["O", 0.327, 0.6896, 0.9643], ["O", 0.6637, 0.5306, 0.9157], ["O", 0.4234, 0.1436, 0.7857], ["O", 0.7398, 0.2332, 0.8678], ["Si", 0.1987, 0.0351, 0.8753], ["O", 0.626, 0.4992, 0.6681], ["Si", 0.0304, 0.8504, 0.8258], ["O", 0.2931, 0.0504, 0.7011], ["Nb", 0.4717, 0.0524, 0.6952], ["O", 0.0249, 0.4972, 0.965], ["O", 0.6019, 0.7339, 0.9066], ["O", 0.3244, 0.6451, 0.8078], ["O", 0.1947, 0.5136, 0.9056], ["O", 0.5164, 0.6792, 0.6683], ["Nb", 0.5134, 0.8221, 0.644], ["O", 0.6637, 0.999, 0.9189], ["O", 0.2917, 0.8608, 0.7783], ["O", 0.4273, 0.4711, 0.8866], ["O", 0.1515, 0.9831, 0.8065], ["O", 0.1394, 0.3078, 0.9664], ["O", 0.0732, 0.7256, 0.8203], ["Nb", 0.2259, 0.3643, 0.8769], ["O", 0.1567, 0.0173, 0.9097], ["O", 0.1384, 0.5553, 0.7656], ["O", 0.8105, 0.6497, 0.9645], ["O", 0.4503, 0.9504, 0.7319], ["O", 0.8606, 0.6788, 0.6192], ["O", 0.0372, 0.0287, 0.7133], ["Si", 0.6189, 0.8782, 0.8922], ["O", 0.7602, 0.0177, 0.7381], ["O", 0.2937, 0.1598, 0.9646], ["Si", 0.593, 0.5916, 0.8918], ["Si", 0.3153, 0.3518, 0.6326], ["Si", 0.8112, 0.4337, 0.8112], ["O", 0.0055, 0.5381, 0.6185], ["O", 0.6634, 0.3573, 0.6222], ["Si", 0.4424, 0.8844, 0.7639], ["O", 0.516, 0.9824, 0.62], ["O", 0.1695, 0.3392, 0.6176], ["O", 0.4942, 0.522, 0.7151], ["O", 0.8542, 0.4953, 0.7784], ["O", 0.8159, 0.4111, 0.6701], ["O", 0.0186, 0.2431, 0.8682], ["O", 0.4334, 0.8976, 0.6723], ["O", 0.6775, 0.1493, 0.7023], ["O", 0.8189, 0.1475, 0.9661], ["Si", 0.6575, 0.3712, 0.6573], ["O", 0.8525, 0.8176, 0.7568], ["Si", 0.4372, 0.6252, 0.7867], ["O", 0.0591, 0.9136, 0.8582], ["O", 0.8597, 0.7929, 0.8196], ["Si", 0.3236, 0.8447, 0.8835], ["Nb", 0.8419, 0.8995, 0.7266], ["O", 0.9602, 0.4512, 0.8255], ["Si", 0.1556, 0.3829, 0.6829], ["O", 0.522, 0.5088, 0.9642], ["Nb", 0.1582, 0.6061, 0.8299], ["Si", 0.3463, 0.4265, 0.733], ["Si", 0.2633, 0.9973, 0.7818], ["Nb", 0.0835, 0.4083, 0.935], ["O", 0.3008, 0.8257, 0.9179], ["O", 0.4761, 0.7525, 0.7631], ["O", 0.6644, 0.3674, 0.9629], ["Si", 0.6659, 0.5131, 0.9499], ["O", 0.4651, 0.9735, 0.9646], ["O", 0.9181, 0.0511, 0.926], ["O", 0.5722, 0.6377, 0.8062], ["O", 0.3207, 0.207, 0.6214], ["O", 0.017, 0.2215, 0.6751], ["O", 0.9816, 0.0139, 0.6207], ["Nb", 0.1265, 0.1137, 0.9393], ["Si", 0.0079, 0.6841, 0.631], ["O", 0.6682, 0.6464, 0.8608], ["O", 0.4753, 0.8545, 0.8767], ["Si", 0.9731, 0.535, 0.6815], ["O", 0.5313, 0.2174, 0.6694], ["O", 0.5651, 0.0008, 0.7858], ["Si", 0.7751, 0.0097, 0.9449], ["O", 0.1794, 0.8305, 0.966], ["O", 0.4638, 0.4862, 0.6193], ["O", 0.9734, 0.5762, 0.7146], ["O", 0.3586, 0.6897, 0.6194], ["O", 0.324, 0.9905, 0.8736], ["Nb", 0.9717, 0.4851, 0.7498], ["O", 0.2178, 0.477, 0.8483], ["Si", 0.5851, 0.1612, 0.7846], ["O", 0.7401, 0.7442, 0.6999], ["O", 0.2984, 0.2573, 0.7318], ["O", 0.2893, 0.3794, 0.6654], ["Si", 0.7522, 0.1642, 0.7328]]}, "structure_after_r2scan": {"lattice_angstrom": [[9.228, 5.328, 0.0], [-9.228, 5.328, 0.0], [0.0, 0.0, 46.872]], "sites_fractional": [["Si", 0.0023, 0.5058, 0.5838], ["Si", 0.1687, 0.8369, 0.5842], ["Si", 0.9983, 0.0023, 0.5848], ["Si", 0.1659, 0.3355, 0.5828], ["Si", 0.3377, 0.6703, 0.5842], ["Si", 0.3329, 0.1724, 0.5861], ["Si", 0.497, 0.4995, 0.5842], ["Si", 0.667, 0.8335, 0.5827], ["Si", 0.5054, 0.9976, 0.5866], ["Si", 0.6669, 0.3372, 0.5868], ["Si", 0.8367, 0.6688, 0.5846], ["Si", 0.8336, 0.1701, 0.584], ["C", 0.1706, 0.6707, 0.5709], ["C", 0.3375, 0.0049, 0.5739], ["C", 0.1656, 0.167, 0.5711], ["C", 0.333, 0.5022, 0.5704], ["C", 0.5015, 0.8343, 0.5699], ["C", 0.5009, 0.3345, 0.5718], ["C", 0.6676, 0.6652, 0.5719], ["C", 0.8336, 0.003, 0.5709], ["C", 0.6666, 0.1699, 0.5727], ["C", 0.8327, 0.5005, 0.5713], ["C", 0.0011, 0.8373, 0.5712], ["C", 0.0001, 0.3371, 0.5714], ["Si", 0.1677, 0.6674, 0.5308], ["Si", 0.3344, 0.0012, 0.5319], ["Si", 0.1665, 0.166, 0.5309], ["Si", 0.3334, 0.5007, 0.5306], ["Si", 0.4999, 0.8335, 0.5305], ["Si", 0.5003, 0.3332, 0.5314], ["Si", 0.6667, 0.6656, 0.5311], ["Si", 0.8334, 0.0007, 0.5307], ["Si", 0.6662, 0.1672, 0.5317], ["Si", 0.8325, 0.4995, 0.5311], ["Si", 0.0001, 0.8342, 0.531], ["Si", 0.9999, 0.3341, 0.5308], ["C", 0.1667, 0.5, 0.5176], ["C", 0.3333, 0.8333, 0.5176], ["C", 0.1667, 1.0, 0.5176], ["C", 0.3333, 0.3333, 0.5176], ["C", 0.5, 0.6667, 0.5176], ["C", 0.5, 0.1667, 0.5176], ["C", 0.6667, 0.5, 0.5176], ["C", 0.8333, 0.8333, 0.5176], ["C", 0.6667, 1.0, 0.5176], ["C", 0.8333, 0.3333, 0.5176], ["C", 0.0, 0.6667, 0.5176], ["C", 0.0, 0.1667, 0.5176], ["Si", 0.1667, 0.5, 0.4772], ["Si", 0.3333, 0.8333, 0.4772], ["Si", 0.1667, 1.0, 0.4772], ["Si", 0.3333, 0.3333, 0.4772], ["Si", 0.5, 0.6667, 0.4772], ["Si", 0.5, 0.1667, 0.4772], ["Si", 0.6667, 0.5, 0.4772], ["Si", 0.8333, 0.8333, 0.4772], ["Si", 0.6667, 1.0, 0.4772], ["Si", 0.8333, 0.3333, 0.4772], ["Si", 0.0, 0.6667, 0.4772], ["Si", 0.0, 0.1667, 0.4772], ["C", 0.1667, 0.6667, 0.4638], ["C", 0.3333, 0.0, 0.4638], ["C", 0.1667, 0.1667, 0.4638], ["C", 0.3333, 0.5, 0.4638], ["C", 0.5, 0.8333, 0.4638], ["C", 0.5, 0.3333, 0.4638], ["C", 0.6667, 0.6667, 0.4638], ["C", 0.8333, 0.0, 0.4638], ["C", 0.6667, 0.1667, 0.4638], ["C", 0.8333, 0.5, 0.4638], ["C", 0.0, 0.8333, 0.4638], ["C", 0.0, 0.3333, 0.4638], ["Si", 0.1667, 0.6667, 0.4235], ["Si", 0.3333, 0.0, 0.4235], ["Si", 0.1667, 0.1667, 0.4235], ["Si", 0.3333, 0.5, 0.4235], ["Si", 0.5, 0.8333, 0.4235], ["Si", 0.5, 0.3333, 0.4235], ["Si", 0.6667, 0.6667, 0.4235], ["Si", 0.8333, 0.0, 0.4235], ["Si", 0.6667, 0.1667, 0.4235], ["Si", 0.8333, 0.5, 0.4235], ["Si", 0.0, 0.8333, 0.4235], ["Si", 0.0, 0.3333, 0.4235], ["C", 1.0, 0.5, 0.4102], ["C", 0.1667, 0.8333, 0.4102], ["C", 0.0, 0.0, 0.4102], ["C", 0.1667, 0.3333, 0.4102], ["C", 0.3333, 0.6667, 0.4102], ["C", 0.3333, 0.1667, 0.4102], ["C", 0.5, 0.5, 0.4102], ["C", 0.6667, 0.8333, 0.4102], ["C", 0.5, 1.0, 0.4102], ["C", 0.6667, 0.3333, 0.4102], ["C", 0.8333, 0.6667, 0.4102], ["C", 0.8333, 0.1667, 0.4102], ["Si", 1.0, 0.5, 0.3698], ["Si", 0.1667, 0.8333, 0.3698], ["Si", 0.0, 0.0, 0.3698], ["Si", 0.1667, 0.3333, 0.3698], ["Si", 0.3333, 0.6667, 0.3698], ["Si", 0.3333, 0.1667, 0.3698], ["Si", 0.5, 0.5, 0.3698], ["Si", 0.6667, 0.8333, 0.3698], ["Si", 0.5, 1.0, 0.3698], ["Si", 0.6667, 0.3333, 0.3698], ["Si", 0.8333, 0.6667, 0.3698], ["Si", 0.8333, 0.1667, 0.3698], ["C", 0.1667, 0.6667, 0.3563], ["C", 0.3333, 0.0, 0.3563], ["C", 0.1667, 0.1667, 0.3563], ["C", 0.3333, 0.5, 0.3563], ["C", 0.5, 0.8333, 0.3563], ["C", 0.5, 0.3333, 0.3563], ["C", 0.6667, 0.6667, 0.3563], ["C", 0.8333, 0.0, 0.3563], ["C", 0.6667, 0.1667, 0.3563], ["C", 0.8333, 0.5, 0.3563], ["C", 0.0, 0.8333, 0.3563], ["C", 0.0, 0.3333, 0.3563], ["H", 0.1667, 0.6667, 0.3335], ["H", 0.3333, 0.0, 0.3335], ["H", 0.1667, 0.1667, 0.3335], ["H", 0.3333, 0.5, 0.3335], ["H", 0.5, 0.8333, 0.3335], ["H", 0.5, 0.3333, 0.3335], ["H", 0.6667, 0.6667, 0.3335], ["H", 0.8333, 0.0, 0.3335], ["H", 0.6667, 0.1667, 0.3335], ["H", 0.8333, 0.5, 0.3335], ["H", 0.0, 0.8333, 0.3335], ["H", 0.0, 0.3333, 0.3335], ["Si", 0.0032, 0.4975, 0.9993], ["Si", 0.1658, 0.8303, 0.0007], ["Si", 0.9996, 0.996, 0.0033], ["Si", 0.1599, 0.3255, 0.0012], ["Si", 0.3326, 0.667, 0.9999], ["Si", 0.3268, 0.1638, 0.9995], ["Si", 0.5011, 0.4993, 0.999], ["Si", 0.6707, 0.8358, 0.9999], ["Si", 0.4944, 0.9958, 0.9995], ["Si", 0.6655, 0.3353, 0.9983], ["Si", 0.8314, 0.6634, 0.9997], ["Si", 0.83, 0.1615, 0.0007], ["C", 0.1663, 0.6644, 0.0139], ["C", 0.3312, 0.9996, 0.0134], ["C", 0.1652, 0.1647, 0.015], ["C", 0.3317, 0.4978, 0.0114], ["C", 0.5012, 0.8325, 0.013], ["C", 0.4972, 0.3309, 0.0125], ["C", 0.666, 0.6667, 0.0131], ["C", 0.8333, 0.9988, 0.0148], ["C", 0.6627, 0.1656, 0.0115], ["C", 0.8347, 0.4979, 0.0125], ["C", 0.9981, 0.8271, 0.0137], ["C", 0.996, 0.3296, 0.0138], ["Si", 0.1663, 0.6661, 0.0538], ["Si", 0.3331, 0.0003, 0.0536], ["Si", 0.1668, 0.1666, 0.0544], ["Si", 0.3334, 0.4999, 0.0531], ["Si", 0.5003, 0.8331, 0.0534], ["Si", 0.4993, 0.3326, 0.0531], ["Si", 0.6665, 0.6668, 0.0534], ["Si", 0.8331, 0.9998, 0.0543], ["Si", 0.6654, 0.1667, 0.053], ["Si", 0.8338, 0.4995, 0.0532], ["Si", 0.9994, 0.8312, 0.0539], ["Si", 0.9989, 0.3326, 0.0538], ["C", 0.1667, 0.5, 0.067], ["C", 0.3333, 0.8333, 0.067], ["C", 0.1667, 1.0, 0.067], ["C", 0.3333, 0.3333, 0.067], ["C", 0.5, 0.6667, 0.067], ["C", 0.5, 0.1667, 0.067], ["C", 0.6667, 0.5, 0.067], ["C", 0.8333, 0.8333, 0.067], ["C", 0.6667, 1.0, 0.067], ["C", 0.8333, 0.3333, 0.067], ["C", 0.0, 0.6667, 0.067], ["C", 0.0, 0.1667, 0.067], ["Si", 0.1667, 0.5, 0.1074], ["Si", 0.3333, 0.8333, 0.1074], ["Si", 0.1667, 1.0, 0.1074], ["Si", 0.3333, 0.3333, 0.1074], ["Si", 0.5, 0.6667, 0.1074], ["Si", 0.5, 0.1667, 0.1074], ["Si", 0.6667, 0.5, 0.1074], ["Si", 0.8333, 0.8333, 0.1074], ["Si", 0.6667, 1.0, 0.1074], ["Si", 0.8333, 0.3333, 0.1074], ["Si", 0.0, 0.6667, 0.1074], ["Si", 0.0, 0.1667, 0.1074], ["C", 0.1667, 0.6667, 0.1209], ["C", 0.3333, 0.0, 0.1209], ["C", 0.1667, 0.1667, 0.1209], ["C", 0.3333, 0.5, 0.1209], ["C", 0.5, 0.8333, 0.1209], ["C", 0.5, 0.3333, 0.1209], ["C", 0.6667, 0.6667, 0.1209], ["C", 0.8333, 0.0, 0.1209], ["C", 0.6667, 0.1667, 0.1209], ["C", 0.8333, 0.5, 0.1209], ["C", 0.0, 0.8333, 0.1209], ["C", 0.0, 0.3333, 0.1209], ["Si", 0.1667, 0.6667, 0.1612], ["Si", 0.3333, 0.0, 0.1612], ["Si", 0.1667, 0.1667, 0.1612], ["Si", 0.3333, 0.5, 0.1612], ["Si", 0.5, 0.8333, 0.1612], ["Si", 0.5, 0.3333, 0.1612], ["Si", 0.6667, 0.6667, 0.1612], ["Si", 0.8333, 0.0, 0.1612], ["Si", 0.6667, 0.1667, 0.1612], ["Si", 0.8333, 0.5, 0.1612], ["Si", 0.0, 0.8333, 0.1612], ["Si", 0.0, 0.3333, 0.1612], ["C", 1.0, 0.5, 0.1745], ["C", 0.1667, 0.8333, 0.1745], ["C", 0.0, 0.0, 0.1745], ["C", 0.1667, 0.3333, 0.1745], ["C", 0.3333, 0.6667, 0.1745], ["C", 0.3333, 0.1667, 0.1745], ["C", 0.5, 0.5, 0.1745], ["C", 0.6667, 0.8333, 0.1745], ["C", 0.5, 1.0, 0.1745], ["C", 0.6667, 0.3333, 0.1745], ["C", 0.8333, 0.6667, 0.1745], ["C", 0.8333, 0.1667, 0.1745], ["Si", 1.0, 0.5, 0.2149], ["Si", 0.1667, 0.8333, 0.2149], ["Si", 0.0, 0.0, 0.2149], ["Si", 0.1667, 0.3333, 0.2149], ["Si", 0.3333, 0.6667, 0.2149], ["Si", 0.3333, 0.1667, 0.2149], ["Si", 0.5, 0.5, 0.2149], ["Si", 0.6667, 0.8333, 0.2149], ["Si", 0.5, 1.0, 0.2149], ["Si", 0.6667, 0.3333, 0.2149], ["Si", 0.8333, 0.6667, 0.2149], ["Si", 0.8333, 0.1667, 0.2149], ["C", 0.1667, 0.6667, 0.2283], ["C", 0.3333, 0.0, 0.2283], ["C", 0.1667, 0.1667, 0.2283], ["C", 0.3333, 0.5, 0.2283], ["C", 0.5, 0.8333, 0.2283], ["C", 0.5, 0.3333, 0.2283], ["C", 0.6667, 0.6667, 0.2283], ["C", 0.8333, 0.0, 0.2283], ["C", 0.6667, 0.1667, 0.2283], ["C", 0.8333, 0.5, 0.2283], ["C", 0.0, 0.8333, 0.2283], ["C", 0.0, 0.3333, 0.2283], ["H", 0.1667, 0.6667, 0.2512], ["H", 0.3333, 0.0, 0.2512], ["H", 0.1667, 0.1667, 0.2512], ["H", 0.3333, 0.5, 0.2512], ["H", 0.5, 0.8333, 0.2512], ["H", 0.5, 0.3333, 0.2512], ["H", 0.6667, 0.6667, 0.2512], ["H", 0.8333, 0.0, 0.2512], ["H", 0.6667, 0.1667, 0.2512], ["H", 0.8333, 0.5, 0.2512], ["H", 0.0, 0.8333, 0.2512], ["H", 0.0, 0.3333, 0.2512], ["Si", 0.323, 0.8268, 0.9518], ["Si", 0.2245, 0.0749, 0.7247], ["O", 0.6936, 0.8596, 0.9649], ["Si", 0.6059, 0.5959, 0.6865], ["O", 0.2068, 0.9945, 0.7542], ["O", 0.7501, 0.4986, 0.8242], ["O", 0.1089, 0.4813, 0.6749], ["O", 0.0057, 0.9847, 0.9691], ["O", 0.0222, 0.673, 0.6651], ["O", 0.6903, 0.2, 0.7553], ["O", 0.151, 0.8212, 0.619], ["O", 0.2573, 0.1872, 0.8673], ["O", 0.9417, 0.2787, 0.7361], ["O", 0.7401, 0.9616, 0.6635], ["O", 0.9203, 0.2978, 0.9181], ["O", 0.6668, 0.8266, 0.6172], ["Nb", 0.8501, 0.1618, 0.8842], ["O", 0.8451, 0.1762, 0.6194], ["O", 0.2271, 0.413, 0.7154], ["O", 0.2164, 0.6987, 0.8652], ["Nb", 0.9034, 0.0873, 0.6463], ["O", 0.386, 0.4638, 0.7658], ["O", 0.7634, 0.9611, 0.8708], ["O", 0.1785, 0.272, 0.9179], ["Si", 0.7219, 0.6342, 0.8267], ["O", 0.7122, 0.2484, 0.81], ["O", 0.329, 0.6851, 0.9647], ["O", 0.6737, 0.522, 0.916], ["O", 0.4464, 0.128, 0.7864], ["O", 0.7559, 0.2316, 0.8675], ["Si", 0.2073, 0.0226, 0.8763], ["O", 0.6341, 0.4827, 0.668], ["Si", 0.0472, 0.8373, 0.8261], ["O", 0.3151, 0.0337, 0.7027], ["Nb", 0.494, 0.0391, 0.6962], ["O", 0.0278, 0.4929, 0.9647], ["O", 0.6168, 0.7271, 0.9053], ["O", 0.3376, 0.6249, 0.8071], ["O", 0.2067, 0.5053, 0.9062], ["O", 0.5294, 0.6678, 0.6671], ["Nb", 0.52, 0.8098, 0.6434], ["O", 0.6702, 0.9908, 0.9187], ["O", 0.3108, 0.8468, 0.7786], ["O", 0.4405, 0.462, 0.8865], ["O", 0.1728, 0.9699, 0.8074], ["O", 0.1402, 0.3014, 0.9666], ["O", 0.0878, 0.7112, 0.8204], ["Nb", 0.2382, 0.3543, 0.8781], ["O", 0.1601, 0.0034, 0.9104], ["O", 0.1602, 0.5493, 0.7624], ["O", 0.8125, 0.6459, 0.9647], ["O", 0.4751, 0.9376, 0.7329], ["O", 0.8636, 0.6731, 0.6195], ["O", 0.0596, 0.0151, 0.7131], ["Si", 0.6306, 0.8717, 0.892], ["O", 0.7811, 0.9982, 0.7384], ["O", 0.2968, 0.1555, 0.9647], ["Si", 0.607, 0.5827, 0.8914], ["Si", 0.3205, 0.3453, 0.6322], ["Si", 0.8316, 0.4189, 0.8114], ["O", 0.0082, 0.5324, 0.6184], ["O", 0.6654, 0.3461, 0.6218], ["Si", 0.4621, 0.8687, 0.7646], ["O", 0.5209, 0.9737, 0.6203], ["O", 0.1742, 0.3346, 0.6179], ["O", 0.5088, 0.5153, 0.7145], ["O", 0.8745, 0.4771, 0.7786], ["O", 0.8281, 0.3975, 0.6682], ["O", 0.0318, 0.235, 0.8685], ["O", 0.447, 0.882, 0.6732], ["O", 0.7004, 0.1375, 0.7033], ["O", 0.8188, 0.1416, 0.966], ["Si", 0.6673, 0.3566, 0.6569], ["O", 0.8749, 0.796, 0.7549], ["Si", 0.4536, 0.6073, 0.7866], ["O", 0.0713, 0.9, 0.8585], ["O", 0.8765, 0.7784, 0.8192], ["Si", 0.3334, 0.8345, 0.8839], ["Nb", 0.8637, 0.8832, 0.7256], ["O", 0.9807, 0.4374, 0.8259], ["Si", 0.1651, 0.3701, 0.6832], ["O", 0.5251, 0.5045, 0.9641], ["Nb", 0.1761, 0.5947, 0.8302], ["Si", 0.3624, 0.4139, 0.7324], ["Si", 0.2847, 0.9845, 0.7825], ["Nb", 0.0915, 0.4044, 0.9357], ["O", 0.3072, 0.8157, 0.9181], ["O", 0.4955, 0.7368, 0.7635], ["O", 0.6666, 0.3622, 0.9634], ["Si", 0.6696, 0.5079, 0.9503], ["O", 0.4672, 0.9699, 0.9646], ["O", 0.9237, 0.0456, 0.9263], ["O", 0.5885, 0.6192, 0.8062], ["O", 0.3249, 0.2009, 0.621], ["O", 0.0253, 0.2095, 0.6758], ["O", 0.9853, 0.0088, 0.6203], ["Nb", 0.1309, 0.1043, 0.9396], ["Si", 0.0104, 0.6771, 0.6313], ["O", 0.6848, 0.6309, 0.8606], ["O", 0.4855, 0.8457, 0.8768], ["Si", 0.9822, 0.5215, 0.6808], ["O", 0.5492, 0.2008, 0.6698], ["O", 0.5829, 0.9813, 0.7874], ["Si", 0.7801, 0.0047, 0.9451], ["O", 0.1824, 0.8274, 0.9657], ["O", 0.4672, 0.4807, 0.6189], ["O", 0.9744, 0.5527, 0.7142], ["O", 0.3607, 0.6815, 0.6194], ["O", 0.3351, 0.9819, 0.8745], ["Nb", 0.9879, 0.4674, 0.749], ["O", 0.2344, 0.4693, 0.8491], ["Si", 0.607, 0.1432, 0.7859], ["O", 0.7569, 0.7325, 0.6981], ["O", 0.321, 0.2465, 0.7305], ["O", 0.298, 0.3688, 0.6653], ["Si", 0.7749, 0.1459, 0.7336]]}, "definitions": "The barrier for holes is the channel's valence edge less the insulator's, and that for electrons is the insulator's conduction edge less the channel's. By our own rule, the glass's valence edge passes over one filled level for every 20 anions, which in oxides usually puts it 0.2 to 0.7 eV under the highest, and with nitrogen can put it further. Its conduction edge passes over up to as many empty levels that are spread over fewer than ten atoms.", "run_times": ["r²SCAN and HSE06 on the channel's crystal (8 atoms): 8 s on 16 vCPUs (Intel Xeon).", "melt, quench and vibrations of the glass with PET-MAD, 6 runs (107 atoms): 1,964 to 2,079 s each on 4 vCPUs (AMD EPYC).", "r²SCAN relaxation of the glass in the DFT code, 6 runs (107 atoms): 195 to 845 s each on 16 vCPUs (AMD EPYC).", "levels of the glass in the DFT code, once with HSE06 and twice with dielectric-dependent PBE0, 6 runs (107 atoms): 280 to 565 s each on 16 vCPUs (AMD EPYC, Intel Xeon).", "melt and quench of the insulator on the channel with PET-MAD, 10 runs (284 atoms): 806 to 1,575 s each on 16 vCPUs (AMD EPYC, Intel Xeon).", "r²SCAN relaxation of the stack in the DFT code, 10 runs (380 atoms): 199 to 353 s each on 16 vCPUs (AMD EPYC, Intel Xeon)."]}